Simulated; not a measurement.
{"formula": "C12H16Fe2N4O2S2", "space_group": "Cc", "property": "relaxed structure and formation energy", "method": {"name": "r²SCAN+rVV10", "program": "dft", "known_error": "On molecular and organic crystals with hydrogen in our tests, none with a Hubbard U, it put 14 formation energies 0.1 eV per atom below their measured enthalpies, and made volumes 5% too small, on average. Its competing phases and elements may have used any of our builds. Put on one zero, their energies agreed within 0.13 meV per atom in nine of ten, but about one magnetic run in fifty ended in another state."}, "notes": ["The hull is built from a list of measured and predicted phases of these elements, in the same method. Most of those were relaxed by a learned potential and then loosely by DFT, which in a few left the potential's cell as it was.", "In our tests the cohesive energies of 22 transition metals missed by 0.4 eV per atom on average, and a compound carries its elements' errors in proportion.", "The formation energy leaves out zero-point energy, which matters with so much hydrogen.", "The cohesive energy is relative to free atoms, and not to free molecules.", "An organic compound can lie far above the hull and still keep, since its bonds change only over high barriers.", "The groups are judged by their atoms' distances, and leave out bonds to metals.", "A label such as N1 counts that element's sites, in the structure's order.", "Our list of phases has no other structure of this formula, so none was compared.", "In a crystal of molecules, the gap in r²SCAN+rVV10 was typically 35 to 45% narrower than by G₀W₀ in our tests."], "caution": "Some of these results are doubtful; see the notes after them.", "structure": {"cell": {"a": 8.296, "b": 14.388, "c": 13.998, "beta": 100.14}, "sites": [["N", "4a", 0, 0.0132, 0], ["N", "4a", 0.0461, 0.3825, 0.3044], ["N", "4a", 0.2928, 0.4055, 0.7903], ["N", "4a", 0.3581, 0.1561, 0.9863], ["H", "4a", 0.0054, 0.288, 0.6697], ["H", "4a", 0.0788, 0.4138, 0.5092], ["H", "4a", 0.062, 0.0806, 0.6121], ["H", "4a", 0.1745, 0.0899, 0.5154], ["H", "4a", 0.1636, 0.2066, 0.2159], ["H", "4a", 0.3377, 0.5199, 0.7113], ["H", "4a", 0.2972, 0.1306, 0.7618], ["H", "4a", 0.3465, 0.2949, 0.144], ["H", "4a", 0.2891, 0.1122, 0.1944], ["H", "4a", 0.3705, 0.0159, 0.7899], ["H", "4a", 0.4497, 0.0634, 0.0947], ["H", "4a", 0.4016, 0.0708, 0.6799], ["H", "4a", 0.402, 0.0162, 0.9756], ["H", "4a", 0.4107, 0.412, 0.6732], ["H", "4a", 0.469, 0.3709, -0.0013], ["H", "4a", 0.5129, 0.4671, 0.7813], ["Fe", "4a", 0.0997, 0.2941, 0.9105], ["Fe", "4a", 0.3574, 0.3077, 0.4172], ["C", "4a", 0.0541, 0.0761, 0.5334], ["C", "4a", 0.1157, 0.359, 0.0157], ["C", "4a", 0.1671, 0.3536, 0.3505], ["C", "4a", 0.216, 0.3636, 0.8383], ["C", "4a", 0.2587, 0.2127, 0.9594], ["C", "4a", 0.3072, 0.2753, 0.5276], ["C", "4a", 0.2883, 0.1794, 0.2308], ["C", "4a", 0.3939, 0.4536, 0.7359], ["C", "4a", 0.3957, 0.0817, 0.7563], ["C", "4a", 0.4081, 0.2472, 0.1988], ["C", "4a", 0.4435, 0.4167, 0.467], ["C", "4a", 0.4519, 0.0766, 0.0182], ["O", "4a", 0.1252, 0.4022, 0.0868], ["O", "4a", 0.2765, 0.2538, 0.6025], ["S", "4a", 0.0119, 0.1836, 0.8005], ["S", "4a", 0.3368, 0.1601, 0.3624]], "relaxed_in": "r²SCAN+rVV10", "before_relaxation": {"source": "a measured one from the Crystallography Open Database", "space_group": "Cc", "cell": {"a": 8.65, "b": 14.336, "c": 14.516, "beta": 97.83}, "sites": [["N", "4a", 0, 0.0079, 0], ["N", "4a", 0.0673, 0.3739, 0.3164], ["N", "4a", 0.3078, 0.3984, 0.7983], ["N", "4a", 0.357, 0.1463, 0.9978], ["H", "4a", 0.0109, 0.2756, 0.6787], ["H", "4a", 0.0648, 0.4048, 0.5403], ["H", "4a", 0.0752, 0.0838, 0.5982], ["H", "4a", 0.1556, 0.0942, 0.5058], ["H", "4a", 0.2272, 0.1849, 0.23], ["H", "4a", 0.336, 0.4864, 0.6958], ["H", "4a", 0.3453, 0.1466, 0.7848], ["H", "4a", 0.3612, 0.2912, 0.1724], ["H", "4a", 0.3668, 0.114, 0.2205], ["H", "4a", 0.3968, 0.0393, 0.7858], ["H", "4a", 0.4262, 0.043, 0.0819], ["H", "4a", 0.4291, 0.1056, 0.7018], ["H", "4a", 0.4523, 0.0255, 0.9763], ["H", "4a", 0.456, 0.4009, 0.7047], ["H", "4a", 0.4805, 0.3704, 0.007], ["H", "4a", 0.4799, 0.485, 0.7777], ["Fe", "4a", 0.1165, 0.2875, 0.9183], ["Fe", "4a", 0.3734, 0.3083, 0.4232], ["C", "4a", 0.0573, 0.082, 0.5301], ["C", "4a", 0.1326, 0.3517, 0.0179], ["C", "4a", 0.1845, 0.3484, 0.3596], ["C", "4a", 0.2349, 0.3568, 0.8442], ["C", "4a", 0.2661, 0.2037, 0.9686], ["C", "4a", 0.3178, 0.276, 0.5317], ["C", "4a", 0.3396, 0.1731, 0.2497], ["C", "4a", 0.4024, 0.4465, 0.7394], ["C", "4a", 0.4244, 0.1027, 0.7688], ["C", "4a", 0.4317, 0.2508, 0.2145], ["C", "4a", 0.4484, 0.4219, 0.4707], ["C", "4a", 0.4577, 0.0719, 0.0262], ["O", "4a", 0.1466, 0.395, 0.0901], ["O", "4a", 0.2855, 0.2557, 0.6037], ["S", "4a", 0.0289, 0.1793, 0.811], ["S", "4a", 0.3722, 0.1591, 0.3746]]}}, "values": {"formation_energy_eV_per_atom": -0.095, "energy_above_hull_meV_per_atom": 294, "cohesive_energy_eV_per_atom": 4.59, "band_gap_eV": 2.83, "gap_is_direct": true, "least_direct_gap_eV": 2.83, "density_g_per_cm3": 1.71, "volume_Å3_per_atom": 10.82, "magnetic_order": "none", "covalent_groups_of_non_metals_per_formula_unit": {"C2H3N": 4, "C2H4S2": 1, "CO": 2}, "dimensions_of_bonding": 0, "is_polar": true, "nearest_neighbours_Å": {"H–C": 1.09, "C–O": 1.16, "N–C": 1.17, "Fe–C": 1.73, "C–S": 1.82}, "neighbours": {"N1, N2, N3 and N4": "2 C (1 at 1.17 and 1 at 1.41 Å) (169 to 176° apart)", "H1, H2, H3, H4, H5, H6, H7, H8, H9, H10, H11, H12, H13, H14, H15 and H16": "1 C at 1.09 Å", "Fe1 and Fe2": "3 C at 1.73 to 1.82 Å, 2 S at 2.24 to 2.26 Å and 1 Fe at 2.50 Å", "C1, C8, C9 and C12": "3 H at 1.09 Å and 1 N at 1.41 Å", "C2 and C6": "1 O at 1.16 Å and 1 Fe at 1.73 Å (O–C–Fe 179°)", "C3, C4, C5 and C11": "1 N at 1.17 Å and 1 Fe at 1.81 to 1.82 Å (N–C–Fe 176 to 179°)", "C7 and C10": "2 H at 1.09 Å (108° apart), 1 C at 1.52 Å and 1 S at 1.82 to 1.84 Å (C–C–S 111°)", "O1 and O2": "1 C at 1.16 Å", "S1 and S2": "1 C at 1.82 to 1.84 Å and 2 Fe at 2.24 to 2.26 Å"}, "lowest_mixture_of_other_formulas": [{"formula": "C", "share_of_atoms": 0.305}, {"formula": "NH3", "space_group": "P2_13", "share_of_atoms": 0.246, "formation_energy_eV_per_atom": -0.365, "structure_is_from": "the Materials Project"}, {"formula": "NH4FeS2", "space_group": "C2/m", "share_of_atoms": 0.21, "formation_energy_eV_per_atom": -0.474, "structure_is_from": "our own calculations"}, {"formula": "NH3·H2O", "space_group": "Pbca", "share_of_atoms": 0.123, "formation_energy_eV_per_atom": -0.675}, {"formula": "Fe3O4", "space_group": "Fd-3m", "share_of_atoms": 0.061, "formation_energy_eV_per_atom": -1.677, "structure_is_from": "the Materials Project"}, {"formula": "CH4", "space_group": "I-43m", "share_of_atoms": 0.055, "formation_energy_eV_per_atom": -0.258, "structure_is_from": "the Materials Project"}], "energy_above_that_mixture_meV_per_atom": 294}, "measured": ["Measured at 193 K: a = 8.650 Å, b = 14.336 Å, c = 14.516 Å and β = 97.83° (Inorganic Chemistry, 2002; COD 4318959). The relaxed volume is 7.8% smaller. In the measured cell, the relaxed fractional coordinates put the farthest atom 0.60 Å from its measured place. One C atom's nearest N in the measured crystal lies at 1.15 Å, and in the relaxed one those two lie 1.17 Å apart. Either the calculation or the measurement may be at fault, since published coordinates are often much less sure than the cell."], "notes_on_the_results": {"notes": ["DFT reaches this structure both by itself and after a learned potential has taken the relaxation's first steps. No distortion of lower symmetry was looked for, except any that an order of spins or orbitals brings, so the crystal may be unstable against one.", "The crystal's relaxation moved far from the starting structure.", "Its volume ends 8% smaller than in the measured structure from which it began. The calculation leaves out thermal and zero-point expansion.", "The strongest bonds, judged by their lengths, form separate Fe₂C₁₂O₂N₄H₁₆S₂ groups, and the shortest contact between those is H–H at 2.21 Å. Between atoms other than H it is C–O at 2.97 Å.", "The formation energy is relative to N₂ molecules, H₂ molecules, ferromagnetic bcc Fe, graphite, O₂ molecules and orthorhombic S₈.", "No moments survive from a start with parallel spins.", "The band gap is direct, at the zone-boundary point k = (0, 1, 0). The valence bands are as high at the zone-boundary point k = (0.5, 0.5, −0.5), to within 0.01 eV. Here k is in the reciprocal axes of the conventional cell."]}, "run_times": {"relaxation_and_ground_state": ["The learned potential PET-OMat, first guess at the structure, which DFT may not use (76 atoms): 55 s on 4 vCPUs (AMD EPYC).", "r²SCAN+rVV10 single point, 2 runs (76 atoms, 12 k-points, spin-polarised): 16 to 27 s each on 16 vCPUs.", "r²SCAN+rVV10 relaxation, 5 runs (76 atoms): from 10 s (12 k-points, 2 steps) to 90 s (12 k-points, 14 steps) on 16 vCPUs, summing to 3.2 min.", "r²SCAN+rVV10 single point with band energies, 2 runs (76 atoms, 12 k-points): 66 s (bands at 42 k-points) and 72 s (bands at 62 k-points) on 16 vCPUs.", "Together these used 1.7 vCPU-hours."]}}